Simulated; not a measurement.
{"formula": "Ca2Zr3O8", "space_group": "C2/m", "property": "point defect", "of": {"defect": "O vacancy", "site": ["O", "4i", 0.3968, 0, 0.5687]}, "method": {"name": "DD-RSH-CAM supercell at one k-point, with the atoms held where r²SCAN left them after a search in PBEsol, and corrected for its size", "program": "VASP 6.6.1, with our DFT code for the band gap and the permittivities, and pydefect 0.10.1 for the correction", "known_error": "Seven anion vacancies' levels were 0.2 eV from measured ones on average."}, "notes": ["VASP then ran DD-RSH-CAM on three of the defect's structures and on the perfect cell, with the atoms held. Those are the states that were stable in r²SCAN or might become so, and the hybrid hasn't tested any other charge. The valence-band top is the perfect cell's highest level, moved by r²SCAN's step from its k-point to the true top, and the gap of 7.0 eV is DD-RSH-CAM's by our DFT code. DD-RSH-CAM's share of exact exchange falls from 100% at short range to 27% at long range, which is the inverse of the crystal's electronic permittivity, and is half way between at 0.3 Å. Where a band edge is made of d levels whose shell isn't full, DD-RSH-CAM's gap can be far too wide: by 1 to 3 eV in the monoxides from MnO to NiO (Liu et al., 2020, J. Phys.: Condens. Matter 32, 015502). In our tests it is 0.7 eV too wide in TiO₂, whose shell is empty, and in LiCoO₂, whose cobalt has no moment, it is 6.5 eV where HSE06 gives 4.2.", "The remaining notes are on the crystal's structure and ground state.", "The gap in r²SCAN is typically 20 to 30% too narrow, by our tests."], "caution": "Some of these results are doubtful; see the notes after them.", "structure": {"cell": {"a": 11.301, "b": 6.514, "c": 5.422, "beta": 111.2}, "sites": [["Ca", "4i", 0.2799, 0, 0.849], ["Zr", "2a", 0, 0, 0], ["Zr", "4h", 0, 0.2639, 0.5], ["O", "4i", 0.1017, 0, 0.4138], ["O", "4i", 0.3968, 0, 0.5687], ["O", "8j", 0.1109, 0.2185, 0.8974]], "relaxed_in": "r²SCAN", "starting_structure": "a calculated one from the Open Quantum Materials Database"}, "values": {"host_band_gap_eV": 7.02, "stable_charges": [2, 1, 0], "further_charges_may_be_stable": true, "transition_levels": [{"charges": "+2/+1", "above_valence_band_eV": 4.62, "below_conduction_band_eV": 2.4}, {"charges": "+1/0", "above_valence_band_eV": 5.54, "below_conduction_band_eV": 1.47}]}, "ground_state": {"method": "r²SCAN", "program": "our DFT code", "energy_above_hull_meV_per_atom": 59, "magnetic_order": "none"}, "notes_on_the_results": {"notes": ["Charges from +2 to 0 were calculated, in a supercell of 65 atoms whose images lie 9.7 Å apart. There, at one mean-value k-point, away from Γ, VASP relaxed eight defect structures with PBEsol, and then, with r²SCAN, the best at each charge that the defect held. A relaxation stops, often at its first step in the second functional, once it is predicted to gain under 4 meV more in the first or 8 meV in the second, and that gain is counted. One that runs out of steps may have up to 50 meV left. The size correction (after Kumagai and Oba) uses a static permittivity of 10.7 to 19.2 by axis. Of three sites it is on the one that is lowest at a charge of +2, by 0.03 and 0.23 eV in PBEsol. Its other charges were started only there, and on another site its levels may differ.", "As the Fermi level rises through the gap, the defect's charge goes from +2 to +1, then 0. (+2/+1) lies 4.62 eV above the valence-band top and 2.40 eV below the conduction-band bottom. (+1/0) lies 5.54 eV above the valence-band top and 1.47 eV below the conduction-band bottom. No negative state was found to be stable in the gap.", "Counting from the valence-band top, the study from r²SCAN's energies, in HSE06's gap of 5.4 eV, has (+2/+1) at 3.48 eV; (+1/0) at 4.45 eV. That puts (+2/+1) 1.91 eV and (+1/0) 0.95 eV below HSE06's conduction-band bottom.", "At a charge of +2, its 2 nearest Zr (at first 2.04 Å away) move about 0.3 Å outwards, and its nearest Ca (at first 2.35 Å away) moves about 0.4 Å outwards. At a charge of +1, with one unpaired electron and 62% of the atoms' spin on two Zr, its 2 nearest Zr (at first 2.04 Å away) move about 0.15 Å outwards, and its nearest Ca (at first 2.35 Å away) moves about 0.15 Å outwards. At a charge of 0, its 2 nearest Zr (at first 2.04 Å away) move about 0.05 Å outwards, and its nearest Ca (at first 2.35 Å away) moves by under 0.05 Å on average.", "At a charge of +1, DD-RSH-CAM leaves a force of 0.8 eV/Å, net of any in the perfect cell, on an atom, so that state might gain up to some tenths of an eV by relaxing.", "No run was made at a negative charge, since the search stops where PBEsol shows no level of the defect's own for more electrons, so such a state isn't ruled out.", "The remaining notes are on the crystal's structure and ground state.", "Learned potentials relaxed some other structures of this formula and put them higher, and DFT didn't calculate them, so one may still be lower."]}, "run_times": {"this_property": ["Our DFT code, r²SCAN DFPT permittivity and Born charges with their ground state (13 atoms, 60 k-points, further k-points of its own for the field's response): 19 s on 4 vCPUs (AMD EPYC 9R45).", "Our DFT code, RPA@r²SCAN dielectric matrix at one q-point with its ground state (13 atoms, 4 k-points, 776 empty bands, 150 eV screening cutoff): 12 s on 16 vCPUs (AMD EPYC).", "Our DFT code, DD-RSH-CAM single point (13 atoms, 30 k-points): 22 s on 16 vCPUs (AMD EPYC).", "Our DFT code, DD-RSH-CAM's screened stand-in single point with band energies (13 atoms, 30 k-points, bands at 6 k-points): 47 s on 16 vCPUs (Intel Xeon).", "Our DFT code, r²SCAN single point (13 atoms, 60 k-points): 6 s on 4 vCPUs (Intel Xeon Platinum 8488C).", "Our DFT code, HSE06 single point with band energies (13 atoms, 30 k-points, bands at 6 k-points): 40 s on 16 vCPUs (AMD EPYC).", "Our DFT code, r²SCAN single point with band energies (13 atoms, 135 k-points, bands at 4 k-points): 13 s on 4 vCPUs (Intel Xeon 6975P-C).", "Our DFT code, r²SCAN DFPT Γ-point phonons, permittivity and Born charges with their ground state (13 atoms, 60 k-points, further k-points of its own for the field's response): 16 s on 16 vCPUs (AMD EPYC).", "pydefect, finite-size charge corrections, 10 runs: 2 to 3 s each on 4 vCPUs, summing to 23 s.", "Its runs, timed or not, include those on the perfect crystal, and the semilocal search for the defect's structures."]}}